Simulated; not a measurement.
{"formula": "Sc3Cu4Si2", "space_group": "P-62m", "property": "plasma frequency and Fermi velocity", "method": {"name": "r²SCAN", "program": "The DFT code and BoltzTraP2 26.3.1", "known_error": "In our tests on 28 metals, its plasma frequencies missed the measured ones by 13% in the median and were mostly too high, most of all in the magnets Fe and FeSn, at 1.7 and 2.6 times the measured."}, "notes": ["BoltzTraP2 interpolated the bands from 144 irreducible k-points. The sums over the Fermi surface are at 300 K, without spin–orbit coupling. The plasma frequency is Drude's, unscreened. All electrons are taken to have one mean free path λ, which isn't calculated. Correlations that make electrons heavier are left out."], "values": {"plasma_frequency_eV": 4.03, "rms_fermi_velocity_1e5_m_per_s": 4.53, "resistivity_times_mean_free_path_1e-16_ohm_m2": 14.2, "lowest_plasma_frequency_eV": 3.42, "highest_plasma_frequency_eV": 5.04, "resistivity_times_mean_free_path_along_best_axis_1e-16_ohm_m2": 8.75, "resistivity_times_mean_free_path_along_worst_axis_1e-16_ohm_m2": 20.5}, "structure": {"cell": {"a": 6.391, "c": 3.918}, "sites": [["Sc", "3f", 0.4124, 0, 0], ["Cu", "1a", 0, 0, 0], ["Cu", "3g", 0.755, 0, 0.5], ["Si", "2d", "1/3", "2/3", 0.5]], "relaxed_in": "r²SCAN", "starting_structure": "a calculated one from the Alexandria database"}, "ground_state": {"method": "r²SCAN", "program": "dft", "energy_above_hull_meV_per_atom": 3, "magnetic_order": "none"}, "notes_on_the_results": {"notes": ["The plasma frequency is 3.42 eV in the ab plane and 5.04 along c, with a root mean square of 4.03. On their own k-mesh, these sums have 0.47 states per eV and atom at the Fermi level.", "The resistivity times λ is 20.5 × 10⁻¹⁶ Ω m² in the ab plane and 8.75 along c, with a harmonic mean of 14.2."]}, "run_times": {"this_property": ["r²SCAN single point with band energies, 2 runs (9 atoms, 360 k-points): 19 s (bands at 70 k-points) and 23 s (bands at 144 k-points) on 4 vCPUs (AMD EPYC).", "r²SCAN single point with band energies (9 atoms, 360 k-points, bands at 320 k-points): 17 s on 16 vCPUs (AMD EPYC).", "BoltzTraP2, band interpolation and Boltzmann transport, 2 runs (9 atoms): 4 s (4 bands, 70 irreducible k-points) and 5 s (5 bands, 144 irreducible k-points) on 4 vCPUs (AMD EPYC).", "Together these used 7.9 vCPU-minutes."]}}